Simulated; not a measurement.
{"formula": "Pd4CuGaP", "space_group": "P4/mmm", "property": "orbital make-up of the electronic states", "method": {"name": "r²SCAN, with Löwdin's projections of the states", "program": "our DFT code", "known_error": "In our tests on 61 crystals, our DFT code and VASP agreed within 0.05 eV on a centre and 1 point on a share nine times in ten, but another choice of orbitals often changes a share by 10 to 60% of itself, and typically moves a centre by 0.1 eV, or by 0.3 for an early metal's d and 0.7 for a metal's p."}, "notes": ["Our DFT code projects the states on free atoms' orbitals, made orthogonal by Löwdin's method, and our own script averages over energy, so counts and shares are approximate.", "A shell's centre is the mean energy of the middle 80% of its filled states, over all its element's atoms, and its marks are the means around their 10% and 90% points. Its count includes its share of the bonds, so a formally empty shell has one too.", "Energies are from the Fermi level, and states are counted down to −12 eV, or −17 for Ga 4s, Ga 4p and P 3p. A shell may have gaps between its marks, so its centre is a mean and needn't be a level. Weight in a distant band can pull a mark far out, and the centre too.", "Densities of states are of both spins, and are converged to about 5%, except beside narrow peaks and in dips. Those at the Fermi level are averaged over about 0.1 eV, so beside a steep edge they take in its tail.", "The rest of the states lies in shells that aren't named, such as most elements' outer s, or in no orbital, as between the atoms. Most metals' empty p shells aren't projected on, so their neighbours' counts and shares take in part of that weight."], "structure": {"cell": {"a": 3.928, "c": 6.518}, "sites": [["Pd", "4i", 0, 0.5, 0.2791], ["Cu", "1a", 0, 0, 0], ["Ga", "1c", 0.5, 0.5, 0], ["P", "1b", 0, 0, 0.5]], "relaxed_in": "r²SCAN", "starting_structure": "a calculated one, made by putting other elements into a structure from the Materials Project or the Crystallography Open Database and relaxing it with the learned potential PET-OMat"}, "values": {"filled_shells": {"Pd 4d": {"electrons_per_atom": 9.2, "centre_eV": -3.83, "lower_mark_eV": -6.0, "upper_mark_eV": -2.0}, "Cu 3d": {"electrons_per_atom": 9.7, "centre_eV": -3.11, "lower_mark_eV": -4.6, "upper_mark_eV": -2.1}, "Ga 4s": {"electrons_per_atom": 1.2, "centre_eV": -7.34, "lower_mark_eV": -9.2, "upper_mark_eV": -1.7}, "Ga 4p": {"electrons_per_atom": 2.2, "centre_eV": -4.33, "lower_mark_eV": -6.9, "upper_mark_eV": -1.1}, "P 3p": {"electrons_per_atom": 3.5, "centre_eV": -5.52, "lower_mark_eV": -7.3, "upper_mark_eV": -1.2}}, "states_at_the_fermi_level_per_eV_per_atom": 0.35, "mean_states_per_eV_per_atom_in_ranges_from_the_fermi_level": {"−1.5 to 0 eV": 0.28, "−0.3 to 0 eV": 0.27, "0 to 0.3 eV": 0.59, "0 to 1.5 eV": 0.42}, "shares_at_the_fermi_level_percent": {"Pd 4d": 44, "P 3p": 17, "Ga 4p": 17, "Cu 3d": 4, "Ga 4s": 2, "the rest": 17}, "states_at_the_fermi_level_per_eV_per_atom_of_its_element": {"Pd 4d": 0.27, "Cu 3d": 0.091, "Ga 4s": 0.04, "Ga 4p": 0.41, "P 3p": 0.42}}, "ground_state": {"method": "r²SCAN", "program": "our DFT code", "energy_above_hull_meV_per_atom": 23, "magnetic_order": "none"}, "notes_on_the_results": {"notes": ["Within 1.5 eV of the Fermi level the density of states, per eV and atom and averaged over about 0.1 eV, is highest (0.65) at +0.20 eV. It stays above half of that from −0.03 to +1.33 eV. Within 1.5 eV of the Fermi level it is lowest (0.15) at −0.60 eV."]}, "run_times": {"this_property": ["Our DFT code, r²SCAN single point with density of states (7 atoms, 486 k-points, 2,890-point k-mesh for the density of states): 31 s on 4 vCPUs (AMD EPYC)."]}}